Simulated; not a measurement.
{"formula": "LaAu4Ga4", "space_group": "P4_2/nmc", "property": "Bader charges", "method": {"name": "r²SCAN, with Bader's analysis of the density", "program": "our DFT code", "known_error": "In our tests on over 100 crystals, our DFT code's and VASP's mean charges of an element differed by 0.01 e in the median, and by about 0.3 e at most, in perchlorates, where our DFT code's match a calculation with all the electrons."}, "notes": ["A Bader charge is not an oxidation state: in a salt it's usually smaller, and in an alloy it also counts how the atoms share the space.", "Our own script averages the atoms' charges, and gives any maximum of the density on a bond between two like atoms of a non-metal or metalloid to those atoms.", "Electrons between the atoms, as in an electride, count as an atom's unless the density has a maximum there.", "The values leave out spin–orbit coupling."], "structure": {"origin_choice": 2, "cell": {"a": 6.309, "c": 8.862}, "sites": [["La", "2a", 0.75, 0.25, 0.75], ["Au", "8g", 0.25, 0.0285, 0.5666], ["Ga", "8g", 0.25, 0.0302, 0.8584]], "relaxed_in": "r²SCAN", "starting_structure": "a calculated one from the Alexandria database"}, "values": {"mean_charges_e": {"La": 1.68, "Au": -0.89, "Ga": 0.47}, "mean_basin_volumes_Å3": {"La": 23.7, "Au": 23.5, "Ga": 14.7}}, "ground_state": {"method": "r²SCAN", "program": "our DFT code", "energy_above_hull_meV_per_atom": 55, "magnetic_order": "none"}, "run_times": {"this_property": ["Our DFT code, r²SCAN single point with Bader charges (18 atoms, 256 k-points): 30 s on 16 vCPUs (Intel Xeon)."]}}